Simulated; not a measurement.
{"material": "amorphous B₀.₆Si₀.₄N₁.₁₃ on 3C-SiC", "family": "amorphous insulators on silicon, germanium and other cubic channels", "design": {"channel": "3C-SiC", "host": "B", "guest": "Si", "share": 0.4, "nitrogen": 1}, "what": "one cell of amorphous B₀.₆Si₀.₄N₁.₁₃", "formula": "B40N76Si27", "method": "Quenched from the melt with the learned potential PET-MAD, which also gave the vibrations, and relaxed with its cell in r²SCAN (our DFT code). The gap with vibrations is from one snapshot, so its difference from the gap at rest is noisy. A gap is at Γ. It passes over one filled level for every 20 anions, and up to as many empty ones that are spread over fewer than ten atoms. The optical permittivity is from r²SCAN in VASP.", "check_against_measurements": {"summary": "This method failed its check, against internal photoemission from one group on 12 channels and photoemission from seven groups on silicon. Between channels, a change in the insulator's conduction edge over the channel's valence edge was 0.68 eV off (root mean square), where 0.5 was allowed and predicting no change gives 0.70. A change of insulator was 0.69 eV off for electrons, against 0.64, and 0.87 for holes, against 0.92. Without silica, both were about twice as far off as predicting no change. Against internal photoemission, the conduction edges of insulators other than silica lay 0.5 eV too low on silicon, on average, and 0.5 eV too high on germanium. Barriers for holes were 0.7 eV too high on average, and Al₂O₃'s and HfO₂'s on silicon 0.9 to 2.3 eV too high. Nine of the alloy channels weren't compared, SiGe among them. The channel's gap, which the barrier for electrons subtracts, is unchecked, as are the density, the permittivity and the bonds.", "properties": {}}, "caveats": ["By our own rule, a cell is partly crystallised if its cations' strongest Bragg peak is over half a perfect crystal's. Glassy ones have 0.15 to 0.4 of it, and some lie between.", "The hybrid's gaps of these glasses can miss those of real films by about 2 eV either way. Silica's is 9.9 eV against a measured 8.9 (Afanas'ev and Stesmans, 2000)."], "quench_ps": 13.8, "partly_crystallised": false, "density_g_cm3": 2.197, "optical_permittivity_zz": 3.303, "gap_ev": {"r2scan": 3.364, "hse06": 4.22, "dielectric_dependent_pbe0": 5.446, "dielectric_dependent_pbe0_with_vibrations": 5.148}, "cations": {"B": {"anions_around": 2.925, "median_bond_angstrom": 1.455}, "Si": {"anions_around": 4.037, "median_bond_angstrom": 1.738}}, "largest_force_left_ev_angstrom": 0.03, "structure_from_learned_potential": {"lattice_angstrom": [[11.927, 0.0, 0.0], [0.0, 11.927, 0.0], [0.0, 0.0, 11.927]], "sites_fractional": [["N", 0.414, 0.3972, 0.2643], ["N", 0.1979, 0.0573, 0.9507], ["N", 0.9467, 0.6512, 0.4369], ["B", 0.3055, 0.6075, 0.1828], ["N", 0.6133, 0.1224, 0.9213], ["N", 0.3486, 0.0639, 0.2474], ["Si", 0.9714, 0.4383, 0.5256], ["Si", 0.36, 0.2662, 0.0082], ["N", 0.4289, 0.6973, 0.799], ["N", 0.7399, 0.7319, 0.3218], ["N", 0.9149, 0.805, 0.9118], ["N", 0.8651, 0.4892, 0.789], ["Si", 0.804, 0.3188, 0.1232], ["B", 0.0315, 0.7136, 0.3843], ["B", 0.6769, 0.836, 0.3177], ["N", 0.8566, 0.9891, 0.1586], ["N", 0.6066, 0.4823, 0.2319], ["B", 0.5337, 0.6914, 0.7473], ["N", 0.5506, 0.9659, 0.7968], ["Si", 0.6248, 0.0412, 0.2586], ["Si", 0.9451, 0.7745, 0.0464], ["B", 0.3118, 0.4024, 0.1995], ["B", 0.2195, 0.7561, 0.434], ["N", 0.3106, 0.7019, 0.4574], ["B", 0.8653, 0.6311, 0.5238], ["Si", 0.2002, 0.3951, 0.8586], ["B", 0.266, 0.975, 0.2255], ["N", 0.6677, 0.2847, 0.0878], ["B", 0.1972, 0.4313, 0.6323], ["N", 0.5368, 0.1205, 0.1805], ["B", 0.5827, 0.5144, 0.4476], ["B", 0.8158, 0.5463, 0.0587], ["N", 0.6182, 0.8537, 0.986], ["N", 0.3584, 0.2556, 0.6827], ["Si", 0.9938, 0.9637, 0.1889], ["N", 0.5593, 0.1848, 0.7008], ["B", 0.9979, 0.1575, 0.0599], ["N", 0.0602, 0.3739, 0.8365], ["B", 0.2278, 0.4508, 0.0739], ["N", 0.0421, 0.661, 0.0464], ["Si", 0.6018, 0.2753, 0.9594], ["N", 0.7252, 0.134, 0.2215], ["N", 0.0257, 0.8319, 0.1541], ["B", 0.4837, 0.2759, 0.6913], ["B", 0.7788, 0.9006, 0.1692], ["N", 0.7963, 0.1508, 0.7047], ["N", 0.2006, 0.4939, 0.9661], ["N", 0.8785, 0.2744, 0.8685], ["N", 0.7987, 0.6309, 0.9703], ["Si", 0.7338, 0.3553, 0.5272], ["N", 0.2494, 0.2549, 0.8823], ["N", 0.7542, 0.9222, 0.8094], ["N", 0.4699, 0.3196, 0.9497], ["Si", 0.3272, 0.2641, 0.5237], ["N", 0.3725, 0.1332, 0.0537], ["B", 0.8363, 0.2071, 0.7861], ["B", 0.1632, 0.1704, 0.9303], ["N", 0.4988, 0.5852, 0.4623], ["N", 0.718, 0.422, 0.6521], ["Si", 0.6995, 0.7347, 0.0281], ["B", 0.7196, 0.7518, 0.4446], ["B", 0.8307, 0.8322, 0.8251], ["N", 0.8865, 0.5368, 0.5927], ["B", 0.6663, 0.5658, 0.1739], ["B", 0.672, 0.392, 0.3016], ["B", 0.6319, 0.9663, 0.479], ["Si", 0.5796, 0.1946, 0.4207], ["Si", 0.1353, 0.627, 0.9402], ["N", 0.2881, 0.3978, 0.557], ["N", 0.6141, 0.5943, 0.7404], ["N", 0.2438, 0.503, 0.1846], ["B", 0.34, 0.7122, 0.8583], ["N", 0.6658, 0.4398, 0.4276], ["B", 0.1604, 0.0146, 0.0573], ["N", 0.7911, 0.5797, 0.176], ["N", 0.6109, 0.6513, 0.1064], ["N", 0.8213, 0.7289, 0.7553], ["B", 0.3263, 0.203, 0.7911], ["B", 0.4942, 0.6734, 0.1274], ["N", 0.4444, 0.7701, 0.0836], ["B", 0.4939, 0.8495, 0.008], ["B", 0.4043, 0.641, 0.4594], ["N", 0.2486, 0.7263, 0.931], ["N", 0.3793, 0.1041, 0.8265], ["N", 0.2508, 0.1571, 0.4765], ["N", 0.2581, 0.445, 0.7392], ["N", 0.4861, 0.3954, 0.6922], ["N", 0.0549, 0.2105, 0.9653], ["N", 0.5935, 0.2829, 0.3], ["Si", 0.6086, 0.4489, 0.7471], ["Si", 0.3053, 0.8109, 0.0571], ["N", 0.8897, 0.1946, 0.1058], ["Si", 0.7077, 0.6902, 0.6751], ["N", 0.2768, 0.3399, 0.0999], ["N", 0.0759, 0.4479, 0.6259], ["B", 0.4848, 0.4913, 0.2274], ["B", 0.8163, 0.4832, 0.6775], ["N", 0.5899, 0.0508, 0.3986], ["N", 0.9724, 0.2043, 0.3432], ["Si", 0.2878, 0.0774, 0.3753], ["Si", 0.6514, 0.9748, 0.9016], ["Si", 0.906, 0.3291, 0.3571], ["Si", 0.104, 0.7073, 0.1689], ["B", 0.7876, 0.6924, 0.2186], ["N", 0.4286, 0.5931, 0.1889], ["N", 0.4483, 0.26, 0.4347], ["B", 0.4736, 0.3155, 0.3289], ["B", 0.9939, 0.5642, 0.3557], ["N", 0.6753, 0.2258, 0.5179], ["N", 0.838, 0.4306, 0.0298], ["B", 0.9965, 0.1009, 0.3499], ["Si", 0.8047, 0.3979, 0.8912], ["B", 0.9993, 0.2883, 0.891], ["N", 0.5981, 0.7795, 0.6824], ["N", 0.247, 0.7119, 0.1595], ["N", 0.8081, 0.7844, 0.1276], ["N", 0.0596, 0.061, 0.107], ["Si", 0.896, 0.6597, 0.8569], ["N", 0.6713, 0.9106, 0.2259], ["B", 0.4222, 0.1096, 0.1599], ["N", 0.3955, 0.91, 0.969], ["Si", 0.6415, 0.9111, 0.7073], ["N", 0.0161, 0.9851, 0.3351], ["B", 0.8236, 0.1091, 0.1637], ["N", 0.7963, 0.3577, 0.2653], ["N", 0.0546, 0.6444, 0.2864], ["N", 0.7615, 0.6913, 0.5381], ["N", 0.8722, 0.3354, 0.5004], ["N", 0.2312, 0.9324, 0.1178], ["Si", 0.5212, 0.1004, 0.8092], ["N", 0.6507, 0.8539, 0.4342], ["N", 0.9981, 0.4484, 0.3819], ["B", 0.1132, 0.9167, 0.3707], ["N", 0.2232, 0.9546, 0.3417], ["B", 0.3542, 0.3912, 0.6762], ["Si", 0.6797, 0.1385, 0.6314], ["N", 0.1134, 0.8029, 0.4166], ["N", 0.0367, 0.6094, 0.8311], ["B", 0.6287, 0.2113, 0.182], ["Si", 0.3434, 0.038, 0.9505], ["N", 0.6585, 0.9979, 0.5923], ["N", 0.6661, 0.3766, 0.8654], ["Si", 0.0129, 0.4854, 0.7593]]}, "structure_after_r2scan": {"lattice_angstrom": [[11.888, 0.297, 0.117], [0.297, 12.017, -0.051], [0.117, -0.051, 11.941]], "sites_fractional": [["N", 0.4178, 0.4006, 0.2641], ["N", 0.1995, 0.0578, 0.9494], ["N", 0.9557, 0.6525, 0.447], ["B", 0.3065, 0.6096, 0.1809], ["N", 0.6152, 0.1213, 0.925], ["N", 0.3486, 0.0559, 0.2458], ["Si", 0.9706, 0.4349, 0.5239], ["Si", 0.3596, 0.2623, 0.0091], ["N", 0.4234, 0.6977, 0.7913], ["N", 0.7466, 0.7365, 0.3232], ["N", 0.911, 0.7967, 0.9113], ["N", 0.8611, 0.4906, 0.7899], ["Si", 0.7995, 0.3173, 0.1212], ["B", 0.0306, 0.717, 0.3858], ["B", 0.6783, 0.8403, 0.319], ["N", 0.8523, 0.9857, 0.1478], ["N", 0.6091, 0.4858, 0.2385], ["B", 0.5315, 0.6925, 0.7431], ["N", 0.5511, 0.969, 0.8007], ["Si", 0.6218, 0.046, 0.2611], ["Si", 0.9442, 0.7728, 0.0453], ["B", 0.3164, 0.4059, 0.2], ["B", 0.2182, 0.7635, 0.4275], ["N", 0.3121, 0.7101, 0.4489], ["B", 0.8677, 0.6312, 0.5268], ["Si", 0.1966, 0.3938, 0.8618], ["B", 0.2641, 0.9733, 0.226], ["N", 0.6621, 0.2878, 0.0899], ["B", 0.1938, 0.4286, 0.6338], ["N", 0.5295, 0.132, 0.1906], ["B", 0.5885, 0.5174, 0.4504], ["B", 0.8148, 0.5434, 0.0601], ["N", 0.6174, 0.8525, 0.9883], ["N", 0.3615, 0.258, 0.6862], ["Si", 0.9899, 0.9636, 0.1821], ["N", 0.5648, 0.1865, 0.7057], ["B", 0.9924, 0.1549, 0.0549], ["N", 0.0578, 0.3718, 0.8386], ["B", 0.23, 0.4515, 0.0765], ["N", 0.0404, 0.6567, 0.0477], ["Si", 0.6012, 0.2749, 0.9608], ["N", 0.7212, 0.1332, 0.2195], ["N", 0.0238, 0.831, 0.1492], ["B", 0.4867, 0.2778, 0.6947], ["B", 0.7768, 0.8999, 0.1667], ["N", 0.8027, 0.1438, 0.7048], ["N", 0.1996, 0.4905, 0.9687], ["N", 0.8794, 0.2745, 0.8621], ["N", 0.7943, 0.627, 0.972], ["Si", 0.7395, 0.35, 0.5282], ["N", 0.2488, 0.2549, 0.8869], ["N", 0.7541, 0.9183, 0.8083], ["N", 0.4664, 0.3126, 0.9437], ["Si", 0.3315, 0.2634, 0.5258], ["N", 0.3746, 0.1289, 0.0528], ["B", 0.84, 0.2041, 0.783], ["B", 0.1634, 0.171, 0.9325], ["N", 0.5045, 0.5923, 0.4639], ["N", 0.7225, 0.4137, 0.655], ["Si", 0.699, 0.7338, 0.0338], ["B", 0.7201, 0.7548, 0.4458], ["B", 0.8298, 0.8257, 0.8239], ["N", 0.8803, 0.5332, 0.5912], ["B", 0.668, 0.5685, 0.183], ["B", 0.6754, 0.3936, 0.3052], ["B", 0.6319, 0.9695, 0.4813], ["Si", 0.5847, 0.1997, 0.4242], ["Si", 0.1338, 0.6232, 0.9391], ["N", 0.2861, 0.3968, 0.5577], ["N", 0.6135, 0.5932, 0.7343], ["N", 0.2471, 0.5075, 0.1836], ["B", 0.3338, 0.7101, 0.853], ["N", 0.6708, 0.4375, 0.4312], ["B", 0.1599, 0.0144, 0.0544], ["N", 0.7936, 0.579, 0.1791], ["N", 0.6128, 0.6553, 0.1169], ["N", 0.8195, 0.7223, 0.7567], ["B", 0.327, 0.2046, 0.7931], ["B", 0.4934, 0.6741, 0.1305], ["N", 0.4419, 0.7673, 0.0795], ["B", 0.4914, 0.8462, 0.0058], ["B", 0.4084, 0.6496, 0.4577], ["N", 0.2428, 0.7233, 0.9292], ["N", 0.3808, 0.1052, 0.8255], ["N", 0.2629, 0.1536, 0.4822], ["N", 0.2513, 0.4437, 0.7412], ["N", 0.4857, 0.3959, 0.6931], ["N", 0.0523, 0.2113, 0.9662], ["N", 0.5984, 0.2879, 0.3041], ["Si", 0.6076, 0.4478, 0.7461], ["Si", 0.3022, 0.8091, 0.0537], ["N", 0.8821, 0.1904, 0.0999], ["Si", 0.7077, 0.6888, 0.6753], ["N", 0.2793, 0.34, 0.1049], ["N", 0.0719, 0.4418, 0.6261], ["B", 0.4869, 0.4936, 0.2298], ["B", 0.8136, 0.4811, 0.6777], ["N", 0.5913, 0.0559, 0.4027], ["N", 0.9891, 0.2123, 0.3247], ["Si", 0.2904, 0.0727, 0.377], ["Si", 0.6508, 0.972, 0.9035], ["Si", 0.9126, 0.3329, 0.3505], ["Si", 0.1021, 0.7054, 0.1674], ["B", 0.7923, 0.6921, 0.2194], ["N", 0.4291, 0.595, 0.1901], ["N", 0.452, 0.2677, 0.4382], ["B", 0.4769, 0.3214, 0.3325], ["B", 0.9992, 0.5668, 0.359], ["N", 0.6817, 0.2234, 0.5202], ["N", 0.8338, 0.4271, 0.0289], ["B", 0.003, 0.1072, 0.3366], ["Si", 0.801, 0.398, 0.8899], ["B", 0.9981, 0.2873, 0.8899], ["N", 0.5968, 0.7815, 0.6852], ["N", 0.2446, 0.7129, 0.1563], ["N", 0.8085, 0.7825, 0.1276], ["N", 0.0547, 0.0587, 0.1012], ["Si", 0.8914, 0.6521, 0.8587], ["N", 0.6701, 0.9134, 0.2272], ["B", 0.4198, 0.1083, 0.1616], ["N", 0.392, 0.905, 0.9636], ["Si", 0.6414, 0.9107, 0.708], ["N", 0.013, 0.9901, 0.3269], ["B", 0.8179, 0.1062, 0.1564], ["N", 0.7988, 0.3563, 0.2634], ["N", 0.0514, 0.6475, 0.2865], ["N", 0.7622, 0.6946, 0.5384], ["N", 0.8788, 0.3314, 0.4945], ["N", 0.2287, 0.9327, 0.1188], ["Si", 0.5238, 0.1047, 0.8131], ["N", 0.6475, 0.8569, 0.4352], ["N", 0.9979, 0.4511, 0.3807], ["B", 0.1092, 0.9205, 0.3662], ["N", 0.2209, 0.9567, 0.3439], ["B", 0.3523, 0.3914, 0.6775], ["Si", 0.6855, 0.1361, 0.6334], ["N", 0.1086, 0.8078, 0.4101], ["N", 0.0349, 0.6024, 0.8324], ["B", 0.6253, 0.217, 0.1866], ["Si", 0.3448, 0.0367, 0.9475], ["N", 0.6609, 0.9974, 0.5942], ["N", 0.6625, 0.3783, 0.8678], ["Si", 0.0101, 0.4813, 0.7597]]}, "run_times": ["r²SCAN and HSE06 on the channel's crystal in our DFT code (8 atoms): 9 s on 16 vCPUs (AMD EPYC).", "melt, quench and vibrations of the glass with PET-MAD, 6 runs (143 atoms): 1,501 to 4,120 s each on 4 vCPUs (AMD EPYC, Intel Xeon).", "r²SCAN relaxation of the glass in our DFT code, 4 runs (143 atoms): 183 to 341 s each on 16 vCPUs (Intel Xeon).", "levels of the glass in our DFT code, once with HSE06 and twice with dielectric-dependent PBE0, 4 runs (143 atoms): 163 to 369 s each on 16 vCPUs (AMD EPYC, Intel Xeon).", "r²SCAN relaxation of the glass in our DFT code, with no result, 2 runs: 175 to 1,071 s each on 16 vCPUs (AMD EPYC, Intel Xeon).", "melt and quench of the insulator on the channel with PET-MAD, 10 runs (267 atoms): 775 to 1,856 s each on 16 vCPUs (AMD EPYC, Intel Xeon).", "r²SCAN relaxation of the stack in our DFT code, 10 runs (267 atoms): 91 to 273 s each on 16 vCPUs (AMD EPYC, Intel Xeon)."]}